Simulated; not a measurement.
{"formula": "ScNbO4", "space_group": "Cmmm", "property": "lattice thermal conductivity", "of": {"temperature_K": 300}, "method": {"name": "harmonic phonons by finite displacements in r²SCAN", "program": "Our DFT code for the forces and phonopy 4.13 for the interpolation, with our own scripts for the force constants and sums", "known_error": "In our tests of r²SCAN, 11 of 136 crystals with a measured structure had an imaginary mode, and in 7 crystals whose lowest mode was at 20i to 73i cm⁻¹, VASP's lay within 9 cm⁻¹ of it."}, "notes": ["The remaining notes are on the crystal's structure and ground state.", "The gap in r²SCAN is typically 20 to 30% too narrow, by our tests."], "structure": {"cell": {"a": 6.654, "b": 6.849, "c": 3.125}, "sites": [["Sc", "2a", 0, 0, 0], ["Nb", "2c", 0.5, 0, 0.5], ["O", "4h", 0.2066, 0, 0.5], ["O", "4i", 0, 0.3132, 0]], "relaxed_in": "r²SCAN", "starting_structure": "a calculated one from the Alexandria database"}, "values": {"conductivity_W_per_m_K": null}, "ground_state": {"method": "r²SCAN", "program": "our DFT code", "energy_above_hull_meV_per_atom": 58, "magnetic_order": "none"}, "notes_on_the_results": {"notes": ["No conductivity was calculated, since the Boltzmann equation needs every phonon to be real.", "There are imaginary modes at 6 of the 8 wavevectors that were calculated. The lowest calculated mode is 131i cm⁻¹ at Γ. It has 53% of its kinetic energy on Nb, 35% on O and 12% on Sc, and moves the atoms mostly along c. So the crystal would distort at 0 K, unless zero-point motion prevents it. Heat can make such a structure stable, which harmonic phonons can't show.", "The remaining notes are on the crystal's structure and ground state.", "The crystal lies 58 meV per atom above another structure of this formula, one from the Materials Project in space group P2/c."]}, "run_times": {"this_property": ["Our DFT code, r²SCAN single point, 32 runs: from 11 s (6 atoms, 256 k-points) to 45 s (12 atoms, 128 k-points) on 4 vCPUs (Intel Xeon), summing to 17 min.", "Our DFT code, r²SCAN single point, 12 runs (24 atoms, 64 k-points): 9 to 37 s each on 16 vCPUs, summing to 4.1 min.", "Our DFT code, r²SCAN DFPT permittivity and Born charges with their ground state (6 atoms, 192 k-points, further k-points of its own for the field's response): 30 s on 4 vCPUs (Intel Xeon).", "phonopy, phonon spectrum and thermal properties from given force constants (6 atoms): 2 s on 4 vCPUs (AMD EPYC).", "phonopy, phonon density of states from given force constants (6 atoms): 2 s on 4 vCPUs (AMD EPYC).", "Together these used 2.3 vCPU-hours."]}}